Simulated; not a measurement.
{"formula": "ZnV2O6", "space_group": "P-1", "property": "lattice thermal conductivity", "of": {"temperature_K": 600}, "method": {"name": "the phonons' Boltzmann equation with three-phonon, four-phonon and isotope scattering, and wave-like tunnelling between branches, on forces from r²SCAN", "program": "The DFT code, phono3py 4.13 and FourPhonon 1.3, with our own scripts for the force constants", "known_error": "In our test of r²SCAN near 300 K on 7 crystals with such strongly damped phonons, it was typically a factor of 1.4 from the measured value, and mostly too low."}, "notes": ["The crystal is taken as perfectly ordered, and any mixing of its elements on one kind of site, as in a solid solution, would usually lower the conductivity, and greatly if their masses differ widely.", "The conductivity is a mean over directions, for the perfect lattice as it is at 0 K, whether or not that survives to this temperature.", "The force constants were fitted to the forces in 142 randomly displaced supercells, with Born charges found by perturbation theory with r²SCAN.", "The strongest bonds set the cubic forces' share, which says little of a loosely held atom.", "The carriers' medians are weighted by the heat that each mode carries, and that of the free path needn't be the product of the other two. These medians follow whichever modes still carry the heat, so more scattering can raise them.", "Branches are counted from the lowest at each wavevector.", "The phonons' mesh has 225 wavevectors, and a listed mode's share of the heat is that of all its equivalent wavevectors together. The modes nearest Γ also stand for the longer waves that the mesh misses, so their shares, and those of the lowest frequencies, depend on the mesh. The four-phonon rates are sampled at random, so the lifetime and share of a mode that is scattered mostly that way can be far off.", "Tunnelling between branches is in the conductivity, and is left out of the shares of the heat and of the medians.", "An element's sites are numbered in the order in which the structure lists them.", "Wavevectors q are in the reciprocal axes of the conventional cell.", "The remaining notes are on the crystal's structure and ground state.", "In our tests on thirteen oxides of pentavalent V, the gap in r²SCAN was from 13% narrower than the measured one to 30% wider, and more often wider."], "caution": "Some of these results are doubtful; see the notes after them.", "structure": {"cell": {"a": 4.829, "b": 7.187, "c": 8.883, "alpha": 102.28, "beta": 90.15, "gamma": 93.1}, "sites": [["Zn", "1a", 0, 0, 0], ["Zn", "2i", 0.0208, 0.023, 0.6688], ["V", "2i", 0.1233, 0.5836, 0.7632], ["V", "2i", 0.4552, 0.7126, 0.1064], ["V", "2i", 0.4575, 0.7132, 0.471], ["O", "2i", 0.1074, 0.8222, 0.8003], ["O", "2i", 0.1687, 0.8431, 0.1407], ["O", "2i", 0.1714, 0.8452, 0.4821], ["O", "2i", 0.1936, 0.521, 0.2534], ["O", "2i", 0.3018, 0.5286, 0.9228], ["O", "2i", 0.301, 0.5264, 0.5856], ["O", "2i", 0.3459, 0.1666, 0.3936], ["O", "2i", 0.3493, 0.1651, 0.9878], ["O", "2i", 0.3722, 0.2205, 0.7013]], "relaxed_in": "r²SCAN", "starting_structure": "a calculated one from the Open Quantum Materials Database"}, "values": {"conductivity_W_per_m_K": 2.1, "conductivity_by_axis_W_per_m_K": {"a": 2.0, "b": 2.0, "c": 2.3}, "principal_conductivities_W_per_m_K": [1.7, 2.3, 2.4], "isotopically_pure_conductivity_W_per_m_K": 2.1, "conductivity_in_100_nm_grains_W_per_m_K": 1.9, "conductivity_by_axis_within_one_100_nm_grain_W_per_m_K": {"a": 1.9, "b": 1.9, "c": 2.1}, "frequency_below_which_heat_is_carried_in_100_nm_grains_cm-1": {"50%": 72, "90%": 617}, "percent_of_heat_by_the_lowest_three_branches_in_100_nm_grains": 61, "lattice_thermal_diffusivity_mm2_per_s": 0.62, "isochoric_heat_capacity_MJ_per_m3_K": 3.37, "heat_carriers": {"median_free_path_nm": 7.2, "median_speed_km_per_s": 3.1, "median_lifetime_ps": 2.3, "percent_of_heat_capacity_that_carries_half_the_heat": 0.62}, "frequency_below_which_heat_is_carried_cm-1": {"50%": 66, "90%": 544}, "percent_of_heat_by_frequency_cm-1": {"0 to 100": 68, "100 to 200": 12, "200 to 300": 5, "300 to 400": 3, "400 to 500": 1, "500 to 600": 1, "600 to 700": 3, "700 to 800": 2, "over 800": 5}, "percent_of_heat_by_branch": {"1": 19, "2": 27, "3": 20, "4": 2, "5": 2, "6": 2, "7 to 81": 29}, "modes_that_carry_the_most_heat": [{"branch": 3, "at": "q = (0, 0, 1/5)", "equivalent_wavevectors": 2, "frequency_cm-1": 48, "speed_km_per_s": 6.0, "lifetime_ps": 7.0, "percent_of_heat": 4.2}, {"branch": 3, "at": "q = (0, 1/5, 0)", "equivalent_wavevectors": 2, "frequency_cm-1": 62, "speed_km_per_s": 6.4, "lifetime_ps": 4.3, "percent_of_heat": 3.7}, {"branch": 3, "at": "q = (1/9, 0, 0)", "equivalent_wavevectors": 2, "frequency_cm-1": 46, "speed_km_per_s": 5.9, "lifetime_ps": 5.5, "percent_of_heat": 3.2}, {"branch": 2, "at": "q = (0, 0, 1/5)", "equivalent_wavevectors": 2, "frequency_cm-1": 30, "speed_km_per_s": 3.9, "lifetime_ps": 11, "percent_of_heat": 2.6}, {"branch": 1, "at": "q = (1/9, −1/5, 0)", "equivalent_wavevectors": 2, "frequency_cm-1": 41, "speed_km_per_s": 3.4, "lifetime_ps": 12, "percent_of_heat": 2.5}, {"branch": 2, "at": "q = (0, 1/5, −1/5)", "equivalent_wavevectors": 2, "frequency_cm-1": 39, "speed_km_per_s": 3.5, "lifetime_ps": 8.5, "percent_of_heat": 1.9}, {"branch": 2, "at": "q = (1/9, 0, 0)", "equivalent_wavevectors": 2, "frequency_cm-1": 26, "speed_km_per_s": 3.5, "lifetime_ps": 9.7, "percent_of_heat": 1.9}, {"branch": 2, "at": "q = (0, 1/5, 0)", "equivalent_wavevectors": 2, "frequency_cm-1": 33, "speed_km_per_s": 3.5, "lifetime_ps": 6.3, "percent_of_heat": 1.6}], "heat_capacity_weighted_anharmonic_linewidth_percent_of_frequency": 6.1, "cubic_forces_at_classical_thermal_displacements_percent_of_harmonic": 21, "four_phonon_percent_of_heat_carrying_phonons_scattering": 16, "tunnelling_percent_of_conductivity": 41}, "ground_state": {"method": "r²SCAN", "program": "dft", "energy_above_hull_meV_per_atom": 10, "magnetic_order": "none"}, "notes_on_the_results": {"notes": ["The direction of the lowest principal value lies 42° from the normal to b and c.", "The conductivity would be 13% higher without four-phonon scattering, and unchanged in the relaxation-time approximation.", "Our own correction for the longest sound waves, which phono3py's mesh samples poorly, gives 10% of the conductivity.", "The grains' walls are taken to scatter every phonon. The conductivity in grains includes 0.87 W/(m K) of tunnelling, which was calculated again with the walls' scattering added to the modes' widths. The values by axis within one grain include tunnelling.", "Tunnelling isn't calculated again for the mean values without four-phonon scattering and with one isotope of each element, but is held at 0.87 W/(m K).", "By the fitted force constants, the lowest optical mode at Γ is 87 cm⁻¹, with 50% of its kinetic energy on Zn (32% on Zn1 and 18% on Zn2), 26% on V (14% on V2 and 10% on V3) and 24% on O; and the lowest mode of the waves that double the cell, at q = (0, 1/2, 0), is 56 cm⁻¹, moving the atoms mostly along a, with 41% of its kinetic energy on Zn (27% on Zn2 and 14% on Zn1), 30% on V (16% on V2 and 13% on V3) and 29% on O. A mode can be low because its atoms are heavy, so these shares needn't show which atom is held most loosely.", "At 600 K its phonons are strongly damped. Heat then also shifts their frequencies, which is left out, and can change the value by a third or more.", "A separate calculation of its harmonic spectrum, by frozen waves, found no imaginary mode at its own wavevectors."]}, "run_times": {"this_property": ["Drawing of randomly displaced supercells: 6 s on 4 vCPUs (AMD EPYC).", "r²SCAN single point, 146 runs: from 5 s (81 atoms, 4 k-points) to 39 s (135 atoms, 4 k-points) on 16 vCPUs, summing to 28 min.", "r²SCAN DFPT permittivity and Born charges with their ground state (27 atoms, 60 k-points, further k-points of its own for the field's response): 21 s on 16 vCPUs (AMD EPYC).", "phono3py and FourPhonon, phonon Boltzmann transport with three-phonon scattering and randomly sampled four-phonon processes, after a fit of force constants to given forces (27 atoms, 225 three-phonon q-points): 22 min on 16 vCPUs (AMD EPYC).", "Together these used 13 vCPU-hours."]}}